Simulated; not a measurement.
{"molecule": "LaHEt2", "what": "The cross section and rate for the ionisation of diethylhydridolanthanum by electrons, with its polarisability, in the gas", "formula": "C4H11La", "ligands": {"Et": "ethyl"}, "about": "Each species is calculated as one molecule in vacuum, in its lowest form found. Molecules are chosen to fill series, and some have never been made.", "note": "LaHEt2 has 2 further La–C contacts at a bonding distance (2.90 Å) and 2 further La–H contacts at a bonding distance (2.46 Å).", "series": ["The ions of MHEt2, in the gas", "The ions of LaEt2X, in the gas", "The ions of LaHX2, in the gas", "The ions of LaH₃₋ₙEtₙ, in the gas"], "method": {"structure": "The lowest form found of the neutral, a singlet, from starts that the learned potential OrbMol-v2 proposed. It was relaxed in ωB97X-D3(BJ), in PySCF.", "cross_section": "The binary-encounter-Bethe (BEB) model of Kim and Rudd (Phys. Rev. A 50, 3954), a formula with no fitted constant, on the binding and kinetic energies of Hartree–Fock orbitals from PySCF 2.15.1. Those are in def2-TZVP. The level with the largest share (97%) of the orbital that ωB97X-D3(BJ)'s ion lacks is moved to ωB97M-V's vertical ionisation energy, as is any that lies above that, and the others keep Hartree–Fock's energies, which are often too deep. The rates depend strongly on those levels, so they're rougher than the peak. It's the total over all the ions that a collision gives, but leaves out excitation followed by autoionisation. Orbitals of like energies are listed together. Atoms beyond Ne have that basis uncontracted, and SBKJC core potentials, after Huo and Kim (Chem. Phys. Lett. 319, 576). Ionisation from those cores is left out.", "on_G₀W₀'s_levels": "The same sum, on ωB97X-D3(BJ)'s orbitals in that basis, with their binding energies from PySCF's G₀W₀ (density-fitted, by analytic continuation), and with no level moved. Each estimates a band of the photoelectron spectrum, without spin–orbit coupling, though beyond about 20 eV a real band often breaks up into satellites. Levels that DFT puts deeper than 40 eV only keep DFT's energies, and are marked so. A level's make-up is Löwdin's, in the free atoms' orbitals.", "dipole_and_polarisability": "ωB97M-V without its VV10 term, in PySCF, with all electrons in x2c-TZVPPall and diffuse functions. The polarisability is the electronic part alone, from the dipole in small static fields."}, "checks_against_measurements": ["On 1 measured peak cross section of a transition metal's compound, BEB on Hartree–Fock's levels is off by 0.30 Å² (2.0%), but that is too few to judge. BEB on G₀W₀'s levels is off by 9.7%.", "The rates, and the cross sections away from the peak, aren't checked.", "On 23 measured first photoelectron bands of transition metals' compounds (mostly closed shells), G₀W₀ is off by a mean of 0.25 eV (2.6%) and at most 0.7 eV, which passes the limit of 5% that was set beforehand. Their deeper levels aren't checked.", "On 16 measured polarisabilities (of hydrides, halides, three metallocenes and OsO4), ωB97M-V is off by a mean of 0.31 Å³ (3.6%), which passes the limit of 6% that was set beforehand, as do its trends. It had no case like this one, so this counts as unchecked."], "vertical_ionisation_energy_eV": {"ωB97M-V": 7.88, "PBE0-D3(BJ)": 7.56, "r²SCAN-D4": 7.36, "B2GP-PLYP-D3(BJ)": 7.78, "CCSD(T)": 7.85}, "Hartree–Fock_orbitals_[binding_eV,kinetic_eV,electrons]": [[8.6, 28.0, 4, "moved to the ionisation energy"], [9.0, 15.0, 2], [13.1, 27.2, 4], [14.0, 31.0, 4], [15.6, 25.7, 4], [16.4, 24.0, 4], [22.0, 32.7, 4], [26.3, 30.4, 4], [27.4, 24.0, 2], [28.5, 27.4, 4], [47.9, 17.0, 2], [305.0, 435.9, 8]], "BEB_cross_section_Å²": {"8 eV": 0.0568, "10 eV": 1.36, "12 eV": 2.81, "15 eV": 4.95, "20 eV": 8.87, "30 eV": 14.0, "50 eV": 17.9, "70 eV": 18.4, "100 eV": 17.5, "200 eV": 13.4, "500 eV": 7.69, "1000 eV": 4.61}, "its_peak": {"eV": 66, "Å²": 18.5}, "BEB_rate_coefficient_for_Maxwellian_electrons_m³_per_s": {"kT = 2 eV": {"value": 1.4e-15, "with_the_methods'_highest_and_lowest_ionisation_energies": [1.4e-15, 1.9e-15]}, "kT = 3 eV": {"value": 7.9e-15, "with_the_methods'_highest_and_lowest_ionisation_energies": [7.9e-15, 9.6e-15]}, "kT = 5 eV": {"value": 3.7e-14, "with_the_methods'_highest_and_lowest_ionisation_energies": [3.7e-14, 4.2e-14]}, "kT = 10 eV": {"value": 1.5e-13, "with_the_methods'_highest_and_lowest_ionisation_energies": [1.5e-13, 1.7e-13]}}, "on_G₀W₀'s_levels": {"G₀W₀_levels_[binding_eV,kinetic_eV,electrons,make-up]": [[7.9, 28.3, 4, "60% C 2p, 20% La 5d"], [8.4, 15.7, 2, "57% H 1s"], [12.3, 27.8, 4, "52% C 2p, 46% H 1s"], [13.0, 31.7, 4, "72% C 2p, 24% H 1s"], [14.6, 26.3, 4, "58% C 2p, 32% H 1s"], [15.3, 24.4, 4, "64% C 2p, 31% H 1s"], [19.5, 33.7, 4, "37% C 2s, 35% H 1s"], [23.4, 34.5, 4, "45% C 2s, 24% H 1s"], [25.2, 24.2, 6, "81% La 5p"], [43.2, 17.2, 2, "96% La 5s", "DFT's"], [279.2, 435.5, 8, "99% C 1s", "DFT's"]], "BEB_cross_section_Å²": {"8 eV": 0.0275, "10 eV": 1.54, "12 eV": 3.04, "15 eV": 5.6, "20 eV": 9.99, "30 eV": 15.7, "50 eV": 19.8, "70 eV": 20.2, "100 eV": 19.1, "200 eV": 14.6, "500 eV": 8.29, "1000 eV": 4.96}, "its_peak": {"eV": 64, "Å²": 20.3}, "BEB_rate_coefficient_for_Maxwellian_electrons_m³_per_s": {"kT = 2 eV": 1.6e-15, "kT = 3 eV": 8.9e-15, "kT = 5 eV": 4.2e-14, "kT = 10 eV": 1.7e-13}, "agreement": "Its first level, at 7.93 eV, is 1% above ωB97M-V's vertical ionisation energy without its spin–orbit shift. Its peak is 10% above that on Hartree–Fock's levels, and its rate at kT = 3 eV is 12% above theirs."}, "in_ωB97M-V": {"dipole_moment_D": 3.35, "mean_polarisability_Å³": 16.4}, "atoms_in_ωB97X-D3(BJ)_Å": "La 0.000 0.000 0.000; H -1.996 0.400 -0.783; C 0.495 -1.313 2.535; C 0.384 -2.101 1.237; H 0.523 -0.179 2.397; H -0.358 -1.462 3.216; H 1.417 -1.491 3.112; H -0.437 -2.835 1.269; H 1.321 -2.629 0.993; C 2.233 1.822 -0.294; C 1.954 0.732 -1.319; H 2.028 2.839 -0.665; H 1.594 1.756 0.651; H 3.253 1.820 0.124; H 2.780 0.003 -1.383; H 1.770 1.146 -2.323", "run_times": ["ωB97X-D3(BJ) relaxations of a neutral species, with its vibrations, and its single points in four functionals and with spin–orbit coupling, and its ions at that structure, its Hartree–Fock orbitals and its dipole in small fields, in PySCF (16 atoms): 619 s on 8 vCPUs (Intel Xeon).", "ωB97X-D3(BJ) single points of a neutral and its cation, with the neutral's Hartree–Fock orbitals and G0W0 levels, in PySCF (16 atoms): 73 s on 8 vCPUs (Intel Xeon)."]}